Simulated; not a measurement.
{"formula": "Ti2SnC", "space_group": "P6_3/mmc", "property": "surface energy and work function", "of": {"face": "(1 0 -1 0)", "termination": "Sn (out of Ti2Sn), with 2 Ti (out of Ti2Sn) at 0.91 Å and 2 C at 1.83 Å beneath it as cut"}, "method": {"name": "r²SCAN on a slab", "program": "dft", "known_error": "In our r²SCAN tests, work functions were 0.2 eV too low on average and up to 0.7 (37 faces of 16 crystals), and five elements' mean surface energies within 21% of measurement; compounds' are untested."}, "notes": ["The surface stress is rough: in our test on one face of a metal, it went from 0.8 to 1.9 N/m with the mesh and the thickness.", "The cut isn't flat, but goes round some atoms.", "The cut breaks 27.6 Ti–Ti (2.88 to 3.16 Å), 9.2 Sn–Sn (3.16 Å), 9.2 Ti–C (2.14 Å) and 9.2 Ti–Sn (2.96 Å) bonds per nm², for the two new faces together.", "The slab is bare and stoichiometric. A learned potential (PET-OMat) chose its cut and starting positions, from which r²SCAN relaxed it. A reconstruction may have been missed, and no other thickness was tried.", "The values leave out spin–orbit coupling."], "structure": {"cell": {"a": 3.163, "c": 13.737}, "sites": [["Ti", "4f", "1/3", "2/3", 0.5809], ["Sn", "2c", "1/3", "2/3", 0.25], ["C", "2a", 0, 0, 0]], "relaxed_in": "r²SCAN", "starting_structure": "a calculated one from the Materials Project", "slab": {"atoms": 32, "thickness_A": 11.0, "surface_cell": {"a": 3.16, "b": 13.74, "gamma": 90.0}}}, "values": {"surface_energy_J_per_m2": 1.56, "work_function_eV": 3.94, "tensile_surface_stress_averaged_over_directions_N_per_m": 1.9, "outer_atoms_move_out_from_slab_middle_A": {"Sn": 0.08}}, "ground_state": {"method": "r²SCAN", "program": "dft", "energy_above_hull_meV_per_atom": 0, "magnetic_order": "none"}, "run_times": {"this_property": ["The learned potential PET-OMat, first guess at the structure, which DFT may not use (8 atoms): 9 s on 4 vCPUs (AMD EPYC).", "The learned potential PET-OMat, screening and relaxations of candidate slabs, 3 runs (at most 112 atoms): from 46 s (1 face) to 2.9 min (13 faces) on 16 vCPUs (AMD EPYC), summing to 4.5 min.", "r²SCAN relaxation in a fixed cell, 2 runs (cell with vacuum): 31 s (8 atoms, 144 k-points, 4 steps) and 3.0 min (32 atoms, 36 k-points, 6 steps) on 4 vCPUs (Intel Xeon).", "r²SCAN relaxation in a fixed cell (32 atoms, 36 k-points, cell with vacuum, 6 steps): 2.5 min on 16 vCPUs (AMD EPYC).", "r²SCAN single point, 5 runs: from 20 s (8 atoms, 1,620 k-points) to 2.8 min (32 atoms, 72 k-points, cell with vacuum) on 4 vCPUs (Intel Xeon), summing to 7.9 min.", "r²SCAN single point (32 atoms, 72 k-points, cell with vacuum): 69 s on 16 vCPUs (AMD EPYC).", "Together these used 3.0 vCPU-hours.", "These runs were for 3 cuts of its faces together."]}}